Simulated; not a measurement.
{"material": "amorphous SiO₂/largely crystalline HfO₂ with an oxide layer of 50% Gd and 50% Ti", "family": "dipole layers between amorphous silica and largely crystalline hafnia", "design": {"dopant": "Gd", "codopant": "Ti", "share": 50}, "added_cations_1e14_per_cm2": {"Gd": 3.63, "Ti": 3.63}, "method": "Learned potentials made this structure. NEP89 quenched the two films, and PET-MAD relaxed them, and then, with every mass set to 25 u, melted the middle of the stack at 5000 K, held it at 3200 K for 4.5 ps, cooled it to 1400 K in 9 ps and then to 100 K, and relaxed it. r²SCAN in VASP at 420 eV (PAW, Γ point, dipole correction) then relaxed it for up to 12 steps, towards 0.12 eV/Å. Atoms tagged 0 stayed where the potentials put them, and those tagged 2 moved as one body. A threshold shift is the vacuum step of a blank, which is the same stack with a layer of HfO₂, less this stack's. The learned potential is poor for open 4f shells, so it melted Y in place of Gd, and only the DFT relaxation tells the two apart. There Gd is trivalent, with its 4f electrons held in the core, so their levels are left out of the gap. Our DFT code has no PAW file of Eu, Gd or Yb with 4f in the core, so VASP calculated these cells. The undoped ones are our DFT code's.", "check_against_measurements": "This method missed its check: for six elements, differences between mean shifts were 0.32 V off, where 0.25 was allowed and predicting no change gives 0.44. That supports a large change's direction, and not its size. The other quantities are unchecked. Measured with Gd alone, in other stacks: about −0.35 V from a cap of unknown dose, though +0.11 V without the gate's silicon overlayer (Caraveo-Frescas et al., Applied Physics Letters, 2012). Measured with Ti alone, in other stacks: about +0.25 V for 1 nm of its oxide (Maeng et al., Applied Physics Letters 96, 082905, 2010).", "limits": "There is no silicon channel, gate metal or fixed charge, and the layer was put at the interface by hand. The potentials have no explicit long-range electrostatics. PET-MAD's energies favour large dipoles more than r²SCAN's do, so it probably exaggerates differences between layers. The slab's free faces can set its gap. The melt's height is fixed by an assumed volume for each oxide, which the added thickness mostly repeats.", "note": "This is one small glass. Its step scatters from glass to glass by 0.6 to 1.2 V, depending on the layer, so only the mean of many is a prediction. A state's shares are of its weight inside VASP's PAW spheres, and another division would give other shares.", "zero_of_the_shifts": "The blank only adds HfO₂ to HfO₂, which should shift nothing, yet its vacuum step lies 0.26 ± 0.05 V from that of the stack with no layer, for an unknown cause. So the zero of these shifts is unsure by about that much, and those from the blank were mostly more negative than the measured ones.", "threshold_shift_of_all_cells_V": {"mean": -0.309, "standard_error": 0.072, "cells": 126, "mean_from_the_stack_with_no_layer": -0.04}, "r2SCAN": {"vacuum_step_hafnia_less_silica_eV": -0.773, "slab_gap_eV": 3.609, "highest_filled_state_shares": {"Si": 0.0, "O": 0.92, "Hf": 0.05, "Ti": 0.01, "Gd": 0.02}, "lowest_empty_state_shares": {"Si": 0.01, "O": 0.11, "Hf": 0.02, "Ti": 0.84, "Gd": 0.03}, "threshold_shift_V": -0.078, "largest_force_left_eV_per_angstrom": 0.087, "dopants": {"Gd": {"effective_coordination_number": 5.25, "oxygen_bond_angstrom": 2.273, "share_of_its_oxygens_on_Si": 0.29, "share_of_its_oxygens_on_Hf": 0.57}, "Ti": {"effective_coordination_number": 4.14, "oxygen_bond_angstrom": 1.867, "share_of_its_oxygens_on_Si": 0.11, "share_of_its_oxygens_on_Hf": 0.61}}, "Si_O_Si_bridges": 45, "oxygens_on_one_Si": 6, "O_O_bonds": 0}, "structure_from_the_learned_potentials": {"cell_angstrom": [10.5, 10.5, 29.0], "elements": "Si O Si O O O O O O Si O O O O Si Si O Si O Si O O O O Si O Si Si O O Si O O Si Si Si O O O Si O Si O O O Si Si Si Si O O O O O O O O O O O Si Si O O Si O O Si O O O O O O O Hf Hf O O Hf O O O Hf O O Hf O Hf O O Hf O Hf O O Hf Hf O O Hf O O Hf O O O O Hf Hf Hf O O O O O Hf O Hf O O O O O O O O Hf Hf O O O Hf Hf Hf O O O O O O Hf Hf O Ti Ti Ti O O Gd Gd Gd O O O O O Ti O O Gd O O O O O", "tags": "0001010000110101000111100111100111110110010100100001100100011101111000111121211111212121212121111122121121212222111221222221121112212212122212221111111111111111111111", "positions_angstrom": [[9.522, 5.212, 6.436], [1.116, 10.161, 7.647], [8.882, 2.516, 6.43], [1.306, 0.957, 11.748], [2.77, 6.05, 5.604], [9.616, 5.346, 12.582], [8.828, 3.955, 5.652], [6.67, 3.954, 9.002], [2.35, 8.626, 5.722], [1.227, 9.735, 6.057], [0.112, 7.771, 12.421], [10.391, 2.94, 11.861], [7.623, 1.512, 6.162], [4.376, 7.854, 10.364], [9.323, 7.994, 6.376], [3.425, 4.464, 9.154], [2.025, 3.406, 5.341], [4.542, 7.228, 8.887], [2.175, 1.933, 7.392], [2.763, 0.2, 11.24], [6.806, 10.282, 10.691], [0.611, 1.794, 9.381], [2.915, 2.927, 12.433], [5.944, 7.46, 8.068], [6.15, 8.318, 6.688], [5.247, 7.692, 12.704], [9.343, 6.854, 11.937], [10.055, 7.916, 9.462], [2.705, 0.302, 9.624], [8.635, 5.38, 7.804], [1.447, 2.0, 5.935], [9.174, 9.126, 10.041], [6.083, 2.201, 10.91], [6.654, 7.231, 13.365], [9.075, 3.957, 11.802], [0.066, 1.638, 10.875], [1.71, 0.561, 5.214], [4.186, 3.068, 9.41], [4.403, 5.336, 12.021], [3.375, 7.465, 6.172], [9.518, 6.581, 5.594], [5.909, 0.787, 11.714], [7.717, 8.217, 6.268], [4.508, 5.658, 9.278], [3.365, 7.484, 7.798], [2.111, 4.739, 6.318], [1.488, 8.022, 11.578], [8.258, 4.146, 8.779], [6.875, 0.624, 7.329], [3.033, 4.495, 7.613], [9.944, 7.774, 7.882], [4.282, 0.458, 11.664], [6.378, 0.863, 13.238], [5.924, 9.937, 6.781], [8.842, 2.826, 8.027], [9.08, 1.035, 10.676], [4.935, 7.755, 5.717], [0.576, 4.932, 6.816], [10.242, 9.147, 5.688], [1.091, 8.087, 9.998], [8.207, 10.389, 9.863], [5.742, 2.69, 9.419], [5.98, 1.523, 8.321], [9.482, 6.674, 10.331], [4.212, 6.939, 11.737], [8.939, 4.203, 10.227], [6.656, 5.781, 14.075], [1.67, 0.915, 8.544], [10.326, 1.927, 6.058], [8.086, 10.448, 8.174], [3.838, 3.665, 17.476], [2.557, 6.859, 11.985], [8.488, 9.655, 16.63], [9.729, 1.505, 17.815], [1.54, 4.744, 23.781], [10.285, 5.213, 14.913], [8.546, 6.189, 22.251], [3.442, 1.2, 18.079], [8.19, 8.944, 19.438], [10.472, 2.33, 19.573], [4.522, 3.273, 14.985], [1.575, 1.252, 20.136], [6.789, 2.353, 21.775], [8.743, 2.995, 16.791], [1.534, 2.3, 23.719], [5.638, 8.735, 16.853], [3.289, 3.596, 23.358], [1.522, 6.712, 20.02], [6.79, 3.603, 23.362], [10.115, 3.2, 15.144], [5.044, 9.994, 23.778], [3.29, 2.482, 19.598], [10.287, 7.596, 21.76], [3.455, 7.522, 19.61], [8.594, 1.469, 20.125], [10.468, 9.592, 18.803], [6.676, 2.12, 19.606], [4.886, 10.233, 18.219], [6.794, 10.323, 21.965], [8.546, 10.001, 23.776], [5.383, 4.89, 18.281], [3.294, 5.067, 21.966], [3.362, 6.186, 18.05], [6.854, 7.537, 19.665], [10.29, 10.322, 21.954], [6.965, 6.379, 18.019], [3.288, 2.346, 21.77], [10.212, 6.741, 18.099], [5.044, 0.938, 22.256], [10.294, 8.85, 23.344], [1.541, 0.934, 22.243], [10.282, 2.35, 21.764], [5.167, 8.768, 19.695], [1.689, 3.737, 19.525], [2.279, 1.736, 15.522], [8.542, 2.308, 23.727], [5.044, 6.185, 22.254], [8.529, 6.492, 20.242], [3.295, 8.848, 23.348], [6.804, 7.601, 21.769], [3.297, 7.594, 21.765], [3.296, 10.319, 21.957], [5.038, 4.746, 23.786], [2.242, 4.608, 10.249], [7.008, 3.486, 18.1], [1.543, 7.553, 23.714], [6.801, 0.58, 18.291], [1.019, 5.327, 18.339], [10.046, 7.876, 19.647], [8.553, 7.557, 23.726], [6.793, 5.074, 21.972], [4.98, 1.014, 20.109], [8.541, 0.942, 22.249], [1.543, 6.18, 22.247], [7.439, 6.597, 15.975], [5.036, 2.303, 23.732], [8.188, 4.697, 15.803], [5.049, 7.554, 23.724], [8.543, 4.751, 23.783], [10.292, 5.068, 21.962], [5.081, 6.225, 20.019], [6.799, 8.851, 23.354], [10.289, 3.597, 23.354], [1.544, 9.994, 23.769], [8.861, 10.297, 18.192], [4.178, 7.586, 16.715], [3.832, 2.035, 16.298], [9.285, 6.855, 15.218], [9.964, 3.964, 18.373], [1.266, 2.411, 13.851], [6.803, 10.334, 15.363], [6.59, 3.376, 14.25], [2.372, 9.301, 11.942], [6.94, 8.196, 14.619], [7.862, 3.405, 12.578], [1.595, 4.719, 13.75], [1.201, 5.192, 16.346], [2.677, 4.572, 12.073], [3.272, 7.279, 15.291], [7.55, 1.959, 15.618], [3.292, 5.037, 15.562], [7.87, 7.37, 12.276], [4.952, 0.613, 16.194], [5.063, 3.536, 19.791], [5.246, 5.889, 16.37], [3.288, 8.761, 18.019]]}, "structure_after_r2SCAN": {"cell_angstrom": [10.5, 10.5, 29.0], "elements": "Si O Si O O O O O O Si O O O O Si Si O Si O Si O O O O Si O Si Si O O Si O O Si Si Si O O O Si O Si O O O Si Si Si Si O O O O O O O O O O O Si Si O O Si O O Si O O O O O O O Hf Hf O O Hf O O O Hf O O Hf O Hf O O Hf O Hf O O Hf Hf O O Hf O O Hf O O O O Hf Hf Hf O O O O O Hf O Hf O O O O O O O O Hf Hf O O O Hf Hf Hf O O O O O O Hf Hf O Ti Ti Ti O O Gd Gd Gd O O O O O Ti O O Gd O O O O O", "tags": "0001010000110101000111100111100111110110010100100001100100011101111000111121211111212121212121111122121121212222111221222221121112212212122212221111111111111111111111", "positions_angstrom": [[9.522, 5.212, 6.436], [1.116, 10.161, 7.647], [8.882, 2.516, 6.43], [1.356, 1.004, 11.736], [2.77, 6.05, 5.604], [9.633, 5.374, 12.572], [8.828, 3.955, 5.652], [6.67, 3.954, 9.002], [2.35, 8.626, 5.722], [1.227, 9.735, 6.057], [0.199, 7.77, 12.404], [10.425, 2.971, 11.853], [7.623, 1.512, 6.162], [4.421, 7.883, 10.352], [9.323, 7.994, 6.376], [3.437, 4.47, 9.153], [2.025, 3.406, 5.341], [4.542, 7.228, 8.887], [2.175, 1.933, 7.392], [2.808, 0.242, 11.23], [6.842, 10.254, 10.654], [0.619, 1.804, 9.377], [3.01, 2.952, 12.417], [5.944, 7.46, 8.068], [6.15, 8.318, 6.688], [5.348, 7.778, 12.684], [9.414, 6.883, 11.916], [10.118, 7.928, 9.452], [2.725, 0.317, 9.611], [8.635, 5.38, 7.804], [1.447, 2.0, 5.935], [9.259, 9.154, 10.023], [6.132, 2.178, 10.897], [6.782, 7.388, 13.332], [9.106, 3.976, 11.794], [0.092, 1.662, 10.881], [1.71, 0.561, 5.214], [4.198, 3.078, 9.423], [4.5, 5.397, 12.048], [3.375, 7.465, 6.172], [9.518, 6.581, 5.594], [5.971, 0.759, 11.696], [7.717, 8.217, 6.268], [4.519, 5.664, 9.279], [3.365, 7.484, 7.798], [2.111, 4.739, 6.318], [1.563, 8.049, 11.559], [8.258, 4.146, 8.779], [6.875, 0.624, 7.329], [3.033, 4.495, 7.613], [9.944, 7.774, 7.882], [4.333, 0.471, 11.641], [6.489, 0.754, 13.195], [5.924, 9.937, 6.781], [8.842, 2.826, 8.027], [9.111, 1.041, 10.679], [4.935, 7.755, 5.717], [0.576, 4.932, 6.816], [10.242, 9.147, 5.688], [1.163, 8.091, 9.975], [8.25, 10.386, 9.856], [5.752, 2.684, 9.426], [5.98, 1.523, 8.321], [9.556, 6.68, 10.314], [4.303, 6.997, 11.748], [8.945, 4.223, 10.222], [6.853, 5.947, 14.049], [1.67, 0.915, 8.544], [10.326, 1.927, 6.058], [8.086, 10.448, 8.174], [4.089, 3.86, 17.439], [2.65, 6.913, 11.98], [8.792, 9.838, 16.525], [9.957, 1.718, 17.797], [1.808, 4.981, 23.72], [10.478, 5.359, 14.897], [8.813, 6.426, 22.19], [3.703, 1.393, 18.088], [8.449, 9.123, 19.331], [10.727, 2.554, 19.542], [4.664, 3.392, 14.929], [1.827, 1.483, 20.087], [7.056, 2.591, 21.714], [8.948, 3.182, 16.791], [1.801, 2.538, 23.657], [5.938, 8.905, 16.866], [3.557, 3.834, 23.296], [1.784, 6.911, 19.955], [7.058, 3.841, 23.3], [10.289, 3.366, 15.158], [5.311, 10.232, 23.716], [3.545, 2.702, 19.569], [10.555, 7.833, 21.699], [3.716, 7.72, 19.559], [8.849, 1.695, 20.088], [10.746, 9.78, 18.741], [6.936, 2.313, 19.56], [5.141, 10.431, 18.208], [7.061, 10.56, 21.903], [8.814, 10.238, 23.714], [5.636, 5.089, 18.256], [3.561, 5.305, 21.904], [3.652, 6.389, 17.995], [7.111, 7.739, 19.615], [10.558, 10.56, 21.893], [7.205, 6.562, 17.983], [3.556, 2.584, 21.708], [10.456, 6.945, 18.048], [5.311, 1.175, 22.194], [10.561, 9.087, 23.282], [1.809, 1.172, 22.182], [10.55, 2.587, 21.703], [5.423, 8.962, 19.656], [1.95, 3.946, 19.456], [2.415, 1.921, 15.6], [8.809, 2.545, 23.666], [5.311, 6.423, 22.193], [8.788, 6.71, 20.184], [3.562, 9.086, 23.286], [7.071, 7.839, 21.708], [3.564, 7.832, 21.704], [3.563, 10.556, 21.896], [5.305, 4.984, 23.724], [2.267, 4.651, 10.256], [7.254, 3.676, 18.066], [1.81, 7.79, 23.652], [7.053, 0.779, 18.24], [1.236, 5.522, 18.296], [10.298, 8.074, 19.596], [8.821, 7.795, 23.665], [7.06, 5.311, 21.911], [5.248, 1.227, 20.066], [8.809, 1.179, 22.188], [1.81, 6.418, 22.186], [7.661, 6.797, 15.944], [5.304, 2.541, 23.67], [8.388, 4.889, 15.801], [5.316, 7.791, 23.663], [8.81, 4.989, 23.721], [10.56, 5.305, 21.9], [5.342, 6.436, 19.969], [7.066, 9.088, 23.292], [10.556, 3.835, 23.292], [1.812, 10.232, 23.707], [9.145, 10.47, 18.107], [4.454, 7.778, 16.678], [4.018, 2.196, 16.295], [9.488, 7.012, 15.149], [10.205, 4.17, 18.341], [1.38, 2.437, 13.875], [7.004, 10.517, 15.324], [6.765, 3.667, 14.334], [2.405, 9.348, 11.931], [7.107, 8.343, 14.579], [7.893, 3.395, 12.556], [1.696, 4.814, 13.707], [1.406, 5.379, 16.31], [2.764, 4.616, 12.073], [3.552, 7.477, 15.231], [7.753, 2.162, 15.617], [3.515, 5.217, 15.523], [7.965, 7.484, 12.21], [5.118, 0.745, 16.187], [5.322, 3.737, 19.738], [5.514, 6.036, 16.319], [3.559, 8.96, 17.979]]}, "run_times": ["melt and quench of 2 cells with the learned potential PET-MAD, 64 runs (166 atoms): 3,699 to 5,642 s each on 4 vCPUs (AMD EPYC).", "r²SCAN relaxation in VASP, 128 runs (166 atoms): 1,316 to 18,866 s each on 16 vCPUs (AMD EPYC, Intel Xeon).", "HSE06 single point in VASP, 4 runs (166 atoms): 1,279 to 2,992 s each on 16 vCPUs (AMD EPYC, Intel Xeon)."]}